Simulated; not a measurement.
{"formula": "Ni3AuBi8", "space_group": "R-3", "property": "relaxed structure and formation energy", "method": {"name": "r²SCAN", "program": "dft", "known_error": "On compounds other than oxides and halides in our tests, it missed measured formation enthalpies by 0.06 eV per atom and volumes by 1.6% on average. Its competing phases and elements may have used any of our builds. Put on one zero, their energies agreed within 0.13 meV per atom in nine of ten, but about one magnetic run in fifty ended in another state."}, "notes": ["A learned potential took the relaxation's first steps, and DFT finished it. No distortion of lower symmetry was looked for, except any that an order of spins or orbitals brings, so the crystal may be unstable against one.", "The values with spin–orbit coupling rest on a further run, with no atom moved. All the others leave it out. In our tests on four compounds of Pb, formation energies lay 0.12 eV per atom below measured enthalpies on average without the coupling, and 0.03 below with it.", "The hull is built from a list of measured and predicted phases of these elements, in the same method. Most of those were relaxed by a learned potential and then loosely by DFT, which in a few left the potential's cell as it was.", "In our tests the cohesive energies of 22 transition metals missed by 0.4 eV per atom on average, and a compound carries its elements' errors in proportion.", "Without spin–orbit coupling, which lowers free atoms of Tl, Pb, Bi and Po, the cohesive energy is too high.", "The states at the Fermi level are averaged over about 0.1 eV.", "A label such as Bi1 counts that element's sites, in the structure's order.", "The formation energy is relative to ferromagnetic fcc Ni, fcc Au and rhombohedral Bi.", "Our list of phases has no other structure of this formula, so none was compared."], "structure": {"cell": {"a": 9.493, "c": 11.283}, "sites": [["Ni", "9d", 0.5, 0, 0.5], ["Au", "3b", 0, 0, 0.5], ["Bi", "6c", 0, 0, 0.1363], ["Bi", "18f", 0.0108, 0.2721, 0.6267]], "relaxed_in": "r²SCAN", "before_relaxation": {"source": "a calculated one, made by putting other elements into a structure from the Materials Project or the Crystallography Open Database and relaxing it with the learned potential PET-OMat", "space_group": "R-3", "cell": {"a": 9.583, "c": 11.27}, "sites": [["Ni", "9d", 0.5, 0, 0.5], ["Au", "3b", 0, 0, 0.5], ["Bi", "6c", 0, 0, 0.1402], ["Bi", "18f", 0.0127, 0.2744, 0.6265]]}}, "values": {"formation_energy_eV_per_atom": 0.041, "energy_above_hull_meV_per_atom": 43, "cohesive_energy_eV_per_atom": 2.93, "band_gap_eV": 0.0, "states_at_fermi_level_per_eV_per_atom": 0.42, "unenhanced_sommerfeld_coefficient_mJ_per_K2_per_mol_of_atoms": 1.0, "density_g_per_cm3": 11.57, "volume_Å3_per_atom": 24.46, "magnetic_order": "none", "formation_energy_with_spin_orbit_eV_per_atom": 0.08, "band_gap_with_spin_orbit_eV": 0.0, "states_at_fermi_level_with_spin_orbit_per_eV_per_atom": 0.44, "dimensions_of_bonding": 3, "is_polar": false, "nearest_neighbours_Å": {"Ni–Bi": 2.64, "Au–Bi": 2.91}, "neighbours": {"Ni": "6 Bi (2 at 2.64, 2 at 2.66 and 2 at 2.76 Å) [octahedron, angles 84 to 96°]", "Au": "6 Bi at 2.91 Å [octahedron, angles 82 to 98°]", "Bi1": "3 Ni at 2.76 Å and 1 Bi at 3.08 Å", "Bi2": "2 Ni at 2.64 and 2.66 Å, 1 Au at 2.91 Å and 1 Bi at 3.07 Å"}, "lowest_mixture_of_other_formulas": [{"formula": "Bi", "share_of_atoms": 0.583}, {"formula": "Ni", "share_of_atoms": 0.25}, {"formula": "AuBi", "space_group": "P6_3/mmc", "share_of_atoms": 0.167, "formation_energy_eV_per_atom": -0.012, "structure_is_from": "Alexandria"}], "energy_above_that_mixture_meV_per_atom": 43}, "notes_on_the_results": {"notes": ["No lower state came from starting with parallel or opposed spins."]}, "run_times": {"relaxation_and_ground_state": ["The learned potential PET-OMat, first guess at the structure, which DFT may not use (12 atoms): 10 s on 4 vCPUs (AMD EPYC).", "r²SCAN single point, 3 runs (12 atoms): from 13 s (32 k-points, spin-polarised) to 17 s (128 k-points, light settings) on 4 vCPUs (AMD EPYC), summing to 44 s.", "r²SCAN single point, 7 runs: from 7 s (12 atoms, 112 k-points, spin-polarised, light settings) to 40 s (24 atoms, 4×4×4 k-mesh, spin-polarised, light settings) on 16 vCPUs (AMD EPYC), summing to 1.8 min.", "r²SCAN relaxation (12 atoms, 128 k-points, 6 steps): 15 s on 16 vCPUs (AMD EPYC).", "r²SCAN single point with band energies (12 atoms, 175 k-points, bands at 136 k-points): 18 s on 16 vCPUs (AMD EPYC).", "r²SCAN single point with density of states (12 atoms, 81 k-points, 648-point k-mesh for the density of states): 10 s on 16 vCPUs (AMD EPYC).", "r²SCAN+SOC single point with density of states (12 atoms, 81 k-points, 648-point k-mesh for the density of states): 38 s on 16 vCPUs (AMD EPYC).", "Together these used 54 vCPU-minutes."]}}